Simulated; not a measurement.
{"formula": "La3Pt2Sn7", "space_group": "Cmmm", "property": "optical response and colour of a metal", "method": {"name": "r²SCAN", "program": "dft", "known_error": "In our tests on 21 metals, its reflectance near 633 nm missed the measured one by 4 percentage points in the median, but by 19 to 28 in copper, TiN and AuAl₂, and in an earlier test by 38 in VN."}, "notes": ["The spectrum is that of independent particles, without local fields or spin–orbit coupling. The free electrons' damping isn't calculated, but taken as 0.1 eV. The transitions between bands are smeared by 0.1 eV, and their lifetimes, which would smooth peaks and dips, are left out.", "A reflectance is a flat surface's at normal incidence, and the colour is that of its mirror reflection in daylight. They and ε are means over polarisations. The film is free-standing and has that mean ε, and the sunlight is AM1.5G. The sphere is far smaller than the wavelength, and a value for a range is a mean over photon energy.", "r²SCAN misplaces the f levels of La, so the transitions from or to them are unreliable.", "The lowest plasmon is taken as the first energy at which ε₁ rises through zero with an ε₂ under 2, or under 5 if that zero is sharp. The strongest peak of energy loss can lie far higher. Over 8 eV ε₁ often grazes zero, so the plasmon can be many eV wide, and another zero could have counted. Its energy hasn't been tested against measurement.", "The remaining notes are on the crystal's structure and ground state.", "r²SCAN puts grey tin, the reference for Sn, about 0.1 eV per atom too far below white tin, the metal (against the real difference in Mehl et al., arXiv:2010.07168). So a metal's formation energy can be about 0.1 eV too high for each Sn atom, as our fit to measured intermetallics also finds, with a wide scatter. That changes its energy above the hull only where elemental Sn is a competing phase."], "structure": {"cell": {"a": 4.72, "b": 28.293, "c": 4.692}, "sites": [["La", "2a", 0, 0, 0], ["La", "4j", 0, 0.3177, 0.5], ["Pt", "4i", 0, 0.1304, 0], ["Sn", "2c", 0.5, 0, 0.5], ["Sn", "4i", 0, 0.2222, 0], ["Sn", "4i", 0, 0.4139, 0], ["Sn", "4j", 0, 0.0859, 0.5]], "relaxed_in": "r²SCAN", "starting_structure": "a guess, made by putting other elements into another crystal's structure, and relaxing or resizing it with learned potentials"}, "values": {"unscreened_plasma_energy_of_free_electrons_eV": 3.35, "least_unscreened_plasma_energy_over_polarisations_eV": 2.22, "polarisation_of_plasmon_and_onset": "along a", "lowest_plasmon_eV": 12.89, "interband_onset_eV": null, "reflectance_percent": {"450 nm": 55, "550 nm": 56, "633 nm": 58, "650 nm": 59}, "permittivity_at_633_nm": {"ε1": -2.6, "ε2": 22}, "interband_ε2": {"0.5 eV": 45, "0.75 eV": 40, "1 eV": 35, "1.25 eV": 37, "1.5 eV": 32, "2 eV": 22, "3 eV": 15, "5 eV": 7.7}, "plasmonic_quality_−ε1/ε2_at_633_nm": 0.12, "colour_CIELAB": {"L*": 80, "a*": 1, "b*": 1, "C*": 1}, "sunlight_absorbed_by_an_opaque_piece_percent": 40, "daylight_through_a_10_nm_film_percent": 21, "width_of_hyperbolic_range_eV": 0.0, "absorption_of_a_small_sphere_in_water_um2_per_um3": {"400 to 700 nm": 14, "700 to 1350 nm": 4.3}, "mean_interband_ε2_from_800_to_2500_nm": 37}, "ground_state": {"method": "r²SCAN", "program": "dft", "energy_above_hull_meV_per_atom": 19, "magnetic_order": "none"}, "notes_on_the_results": {"notes": ["The free electrons' plasma energy is 3.35 eV (4.1 along a, 2.2 along b and 3.5 along c). The plasmon is given for light polarised along a, where the crystal conducts best. That polarisation's ε₁ first rises through zero at 1.15 eV, but with an ε₂ of 29 that is too damped to count as a plasmon. The lowest zero that is sharp, or has little loss, is the plasmon at 12.89 eV.", "For light polarised along a, the ε₂ of the transitions between bands is already over 1 at 0.3 eV, the lowest energy that is looked at, so no onset is given. A clear window, in which it stays under 1 just above the plasmon, is looked for only where the plasmon lies under 5 eV.", "The absorption of a small sphere of it in water has no strong, clear peak between 0.5 and 5 eV, but rises to 66 μm² per μm³ by 5 eV. The sphere's plasmon needs ε₁ near −3.5 and a small ε₂.", "From 0.3 eV, the lowest energy that is looked at, to 1.15 eV, ε₁ is negative for one polarisation and positive for another, and that is the widest of several such stretches. But to count as hyperbolic it has to be larger in size than ε₂ in both, and no such range is 0.05 eV wide. Within that stretch it comes nearest at 0.60 eV, where ε is −30 + 46i along a, 20 + 48i along b and −26 + 44i along c."]}, "run_times": {"this_property": ["r²SCAN single point with independent-particle optics (12 atoms, 243 k-points, 218 bands, k·p interpolation between the k-points): 4.2 min on 4 vCPUs (AMD EPYC)."]}}